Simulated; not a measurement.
{"material": "amorphous Nb₂O₅ on Ga₂AsP", "family": "amorphous insulators on silicon, germanium and other cubic channels", "design": {"channel": "Ga2AsP", "host": "Nb", "guest": null, "share": 0.5, "nitrogen": 0}, "what": "one periodic stack of amorphous Nb₂O₅ and Ga₂AsP(001), with two interfaces", "formula": "Ga48Nb34As20O97P20", "method": "A stack is periodic, with two abrupt interfaces on Ga₂AsP(001), and has no native oxide, interlayer, hydrogen or fixed charge. Both of the channel's faces end in Ga. The insulator has just enough extra anions to take the electrons of the faces' cut bonds. The channel is an unstrained, ordered cell of eight atoms, and not a random alloy. The insulator was melted and quenched between the faces by the learned potential PET-MAD, with every mass set to 25 u, under restraints that keep the channel whole, its back bonds free of anions, the anions apart and the film unpolarised. Then r²SCAN relaxed it for up to about eight steps at one k-point, with the channel's inner planes held, and lined up the two sides by the potentials at their atoms. The insulator's edges are medians over 6 cells of the glass alone, which PET-MAD quenched and r²SCAN relaxed. They are from PBE0 with 1/ε∞ of exact exchange, in one snapshot of PET-MAD's zero-point and 300 K vibrations. The channel's edges are HSE06's at r²SCAN's lattice, with the valence edge raised as spin–orbit coupling raises r²SCAN's. The code is our DFT code, but for the channel's lattice and spin–orbit shift and the glass's ε∞, which are VASP's.", "check_against_measurements": {"summary": "This method failed its check, against internal photoemission from one group on 12 channels and photoemission from seven groups on silicon. Between channels, a change in the insulator's conduction edge over the channel's valence edge was 0.68 eV off (root mean square), where 0.5 was allowed and predicting no change gives 0.70. A change of insulator was 0.69 eV off for electrons, against 0.64, and 0.87 for holes, against 0.92. Without silica, both were about twice as far off as predicting no change. Against internal photoemission, the conduction edges of insulators other than silica lay 0.5 eV too low on silicon, on average, and 0.5 eV too high on germanium. Barriers for holes were 0.7 eV too high on average, and Al₂O₃'s and HfO₂'s on silicon 0.9 to 2.3 eV too high. Nine of the alloy channels weren't compared, SiGe among them. The channel's gap, which the barrier for electrons subtracts, is unchecked, as are the density, the permittivity and the bonds.", "properties": {}}, "caveats": ["The potential feels no long-range field, and it sets where the ions near the interface end up, and so the interface's dipole. Melting eight pairs again in r²SCAN moved their mean barriers by up to 0.7 eV, and the standard errors leave that out.", "A stack has a gap if r²SCAN gives it over 0.3 eV at its one k-point. The others are averaged in, and the mean is unsound if they are the majority.", "By our own rule, a cell is partly crystallised if its cations' strongest Bragg peak is over half a perfect crystal's. Glassy ones have 0.15 to 0.4 of it, and some lie between.", "The hybrid's gaps of these glasses can miss those of real films by about 2 eV either way. Silica's is 9.9 eV against a measured 8.9 (Afanas'ev and Stesmans, 2000)."], "this_stack": {"electron_barrier_ev": 0.159, "hole_barrier_ev": 3.295, "r2scan_gap_at_one_k_point_ev": 1.205}, "mean_of_all_stacks": {"electron_barrier_ev": 0.111, "hole_barrier_ev": 3.342, "percent_with_a_gap": 90.0}, "partly_crystallised": false, "strongest_bragg_peak_of_the_cations": 0.423, "mean_atom_of_the_channel_faces": {"bonds_to_insulator_anions": 2.062, "bonds_to_insulator_cations": 0.125, "bonds_along_the_face": 0.0, "share_with_under_four_bonds": 0.062}, "largest_force_left_ev_angstrom": 0.095, "quench_ps": 14.1, "structure_from_learned_potential": {"lattice_angstrom": [[11.115, 0.0, 0.0], [0.0, 11.115, 0.0], [0.0, 0.0, 41.02]], "sites_fractional": [["Ga", 0.987, 0.9819, 0.3347], ["Ga", 0.273, 0.2802, 0.342], ["Ga", 0.9714, 0.4744, 0.3301], ["Ga", 0.2588, 0.7721, 0.3365], ["Ga", 0.4825, 0.9785, 0.339], ["Ga", 0.774, 0.2805, 0.3422], ["Ga", 0.4867, 0.4848, 0.3333], ["Ga", 0.7614, 0.8044, 0.3465], ["P", 0.1302, 0.3734, 0.3056], ["As", 0.3728, 0.1291, 0.3076], ["P", 0.1231, 0.8734, 0.3023], ["As", 0.3662, 0.6254, 0.3034], ["P", 0.63, 0.3727, 0.3053], ["As", 0.8687, 0.1301, 0.3059], ["P", 0.6245, 0.8775, 0.3059], ["As", 0.8644, 0.6414, 0.3085], ["Ga", 0.0034, 0.246, 0.2716], ["Ga", 0.2457, 0.0035, 0.2714], ["Ga", 0.0014, 0.7457, 0.2711], ["Ga", 0.2424, 0.5003, 0.27], ["Ga", 0.5061, 0.2477, 0.272], ["Ga", 0.7431, 0.0033, 0.2716], ["Ga", 0.5053, 0.749, 0.2716], ["Ga", 0.7463, 0.505, 0.2721], ["P", 0.125, 0.125, 0.2371], ["As", 0.375, 0.375, 0.2371], ["P", 0.125, 0.625, 0.2371], ["As", 0.375, 0.875, 0.2371], ["P", 0.625, 0.125, 0.2371], ["As", 0.875, 0.375, 0.2371], ["P", 0.625, 0.625, 0.2371], ["As", 0.875, 0.875, 0.2371], ["Ga", 0.0044, 0.0, 0.2032], ["Ga", 0.2456, 0.25, 0.2032], ["Ga", 0.0044, 0.5, 0.2032], ["Ga", 0.2456, 0.75, 0.2032], ["Ga", 0.5044, 0.0, 0.2032], ["Ga", 0.7456, 0.25, 0.2032], ["Ga", 0.5044, 0.5, 0.2032], ["Ga", 0.7456, 0.75, 0.2032], ["P", 0.125, 0.375, 0.1694], ["As", 0.375, 0.125, 0.1694], ["P", 0.125, 0.875, 0.1694], ["As", 0.375, 0.625, 0.1694], ["P", 0.625, 0.375, 0.1694], ["As", 0.875, 0.125, 0.1694], ["P", 0.625, 0.875, 0.1694], ["As", 0.875, 0.625, 0.1694], ["Ga", 0.0044, 0.25, 0.1355], ["Ga", 0.2456, 0.0, 0.1355], ["Ga", 0.0044, 0.75, 0.1355], ["Ga", 0.2456, 0.5, 0.1355], ["Ga", 0.5044, 0.25, 0.1355], ["Ga", 0.7456, 0.0, 0.1355], ["Ga", 0.5044, 0.75, 0.1355], ["Ga", 0.7456, 0.5, 0.1355], ["P", 0.125, 0.125, 0.1016], ["As", 0.375, 0.375, 0.1016], ["P", 0.125, 0.625, 0.1016], ["As", 0.375, 0.875, 0.1016], ["P", 0.625, 0.125, 0.1016], ["As", 0.875, 0.375, 0.1016], ["P", 0.625, 0.625, 0.1016], ["As", 0.875, 0.875, 0.1016], ["Ga", 0.0013, 0.0049, 0.068], ["Ga", 0.2456, 0.2491, 0.068], ["Ga", 0.0053, 0.5004, 0.0704], ["Ga", 0.2499, 0.7435, 0.0688], ["Ga", 0.4946, 0.01, 0.0677], ["Ga", 0.7465, 0.2474, 0.066], ["Ga", 0.5032, 0.4994, 0.0652], ["Ga", 0.7418, 0.7519, 0.0671], ["P", 0.1215, 0.3811, 0.0369], ["As", 0.38, 0.1429, 0.0328], ["P", 0.1267, 0.8716, 0.0374], ["As", 0.3742, 0.6317, 0.0309], ["P", 0.6296, 0.3747, 0.0301], ["As", 0.8752, 0.1206, 0.032], ["P", 0.6151, 0.8817, 0.0349], ["As", 0.8825, 0.6247, 0.0378], ["Ga", 0.9783, 0.2847, 0.0034], ["Ga", 0.2572, 0.9876, 0.0079], ["Ga", 0.0046, 0.7568, 0.0041], ["Ga", 0.2257, 0.5119, 0.0016], ["Ga", 0.5703, 0.2449, 0.9863], ["Ga", 0.7524, 0.9766, 0.9991], ["Ga", 0.4766, 0.795, 0.9987], ["Ga", 0.7789, 0.4915, 0.0012], ["O", 0.587, 0.3581, 0.9522], ["O", 0.9982, 0.7726, 0.9574], ["O", 0.9254, 0.1438, 0.8465], ["Nb", 0.606, 0.1434, 0.4065], ["O", 0.969, 0.5475, 0.4323], ["Nb", 0.6993, 0.5561, 0.8234], ["Nb", 0.4588, 0.9426, 0.8721], ["O", 0.1075, 0.9368, 0.4103], ["O", 0.7546, 0.8306, 0.768], ["O", 0.816, 0.9164, 0.5169], ["O", 0.307, 0.0282, 0.4011], ["Nb", 0.3555, 0.0534, 0.9442], ["O", 0.7775, 0.5747, 0.7816], ["Nb", 0.0119, 0.6805, 0.8319], ["O", 0.1104, 0.8894, 0.5745], ["O", 0.8739, 0.3814, 0.983], ["O", 0.4274, 0.2853, 0.8127], ["Nb", 0.1463, 0.1092, 0.3987], ["Nb", 0.8461, 0.7126, 0.7596], ["O", 0.2362, 0.2523, 0.3862], ["O", 0.4708, 0.5112, 0.4167], ["O", 0.8851, 0.7157, 0.7133], ["O", 0.2212, 0.4972, 0.4023], ["O", 0.4747, 0.7802, 0.8959], ["O", 0.6731, 0.1139, 0.9755], ["Nb", 0.5681, 0.6633, 0.4009], ["O", 0.0132, 0.3727, 0.866], ["O", 0.0938, 0.5882, 0.8754], ["O", 0.1385, 0.7963, 0.907], ["O", 0.0796, 0.2329, 0.9696], ["O", 0.1342, 0.1072, 0.4526], ["O", 0.1299, 0.6271, 0.9804], ["Nb", 0.3616, 0.3917, 0.4103], ["O", 0.7785, 0.7574, 0.6395], ["Nb", 0.7348, 0.7305, 0.5122], ["Nb", 0.8348, 0.7472, 0.5954], ["O", 0.7601, 0.6192, 0.9695], ["O", 0.3408, 0.4942, 0.8456], ["O", 0.6984, 0.5839, 0.4264], ["O", 0.206, 0.751, 0.3791], ["O", 0.6939, 0.2073, 0.9105], ["O", 0.7414, 0.6923, 0.5622], ["Nb", 0.9849, 0.8869, 0.5406], ["Nb", 0.1088, 0.7921, 0.6131], ["O", 0.7076, 0.8976, 0.9556], ["Nb", 0.7444, 0.8303, 0.87], ["O", 0.0663, 0.023, 0.8966], ["O", 0.5543, 0.5955, 0.3608], ["O", 0.5233, 0.0196, 0.918], ["Nb", 0.1027, 0.6523, 0.9329], ["O", 0.4259, 0.0901, 0.8518], ["Nb", 0.692, 0.0538, 0.929], ["O", 0.3133, 0.9614, 0.9047], ["O", 0.2797, 0.6265, 0.9275], ["O", 0.0555, 0.4732, 0.9298], ["O", 0.507, 0.7023, 0.9629], ["O", 0.2837, 0.3745, 0.4501], ["O", 0.7872, 0.4352, 0.9076], ["O", 0.1839, 0.0139, 0.9655], ["O", 0.6089, 0.9184, 0.8524], ["Nb", 0.1439, 0.4894, 0.444], ["O", 0.8757, 0.8978, 0.5829], ["O", 0.6671, 0.6948, 0.844], ["O", 0.5414, 0.5318, 0.9073], ["Nb", 0.3072, 0.1539, 0.8221], ["O", 0.267, 0.4116, 0.9668], ["O", 0.3812, 0.9199, 0.9797], ["O", 0.1194, 0.8007, 0.8413], ["O", 0.8862, 0.1228, 0.4809], ["O", 0.3902, 0.3861, 0.3582], ["Nb", 0.8812, 0.8173, 0.6747], ["O", 0.6786, 0.7731, 0.3844], ["O", 0.8032, 0.588, 0.4912], ["Nb", 0.2934, 0.858, 0.4047], ["Nb", 0.8176, 0.7541, 0.9507], ["O", 0.9803, 0.7274, 0.7883], ["O", 0.6923, 0.0597, 0.4414], ["O", 0.4823, 0.2481, 0.4164], ["O", 0.0802, 0.9438, 0.5058], ["O", 0.2986, 0.0822, 0.7857], ["O", 0.1789, 0.2838, 0.8342], ["Nb", 0.9278, 0.4941, 0.8913], ["Nb", 0.4469, 0.6557, 0.9231], ["O", 0.7281, 0.7462, 0.9087], ["O", 0.2328, 0.3899, 0.8946], ["O", 0.3739, 0.872, 0.3556], ["O", 0.048, 0.3579, 0.469], ["O", 0.0296, 0.2342, 0.9119], ["O", 0.4421, 0.7695, 0.4137], ["Nb", 0.7985, 0.9633, 0.4695], ["O", 0.8961, 0.0554, 0.9505], ["O", 0.8298, 0.9537, 0.6865], ["O", 0.9896, 0.1943, 0.4117], ["O", 0.585, 0.7072, 0.5148], ["O", 0.8844, 0.3869, 0.3571], ["O", 0.9374, 0.9034, 0.4525], ["O", 0.6631, 0.4208, 0.8511], ["O", 0.246, 0.7334, 0.6218], ["O", 0.0941, 0.0805, 0.3574], ["Nb", 0.622, 0.3692, 0.9091], ["O", 0.4409, 0.1676, 0.9656], ["O", 0.255, 0.8605, 0.4522], ["O", 0.8885, 0.8005, 0.8498], ["O", 0.1056, 0.5433, 0.816], ["O", 0.8858, 0.8944, 0.3587], ["O", 0.7139, 0.819, 0.4696], ["O", 0.8088, 0.3474, 0.4497], ["Nb", 0.1783, 0.3387, 0.9346], ["O", 0.8758, 0.5647, 0.8492], ["Nb", 0.4832, 0.403, 0.8393], ["Nb", 0.0478, 0.0925, 0.9408], ["Nb", 0.9474, 0.241, 0.4534], ["O", 0.5536, 0.0334, 0.377], ["O", 0.7101, 0.2303, 0.3816], ["Nb", 0.1812, 0.9053, 0.8745], ["O", 0.7771, 0.9746, 0.8956], ["O", 0.0328, 0.8457, 0.6534], ["O", 0.1809, 0.6107, 0.4673], ["O", 0.5449, 0.5213, 0.8076], ["O", 0.4919, 0.3223, 0.8811], ["O", 0.2531, 0.1779, 0.9273], ["O", 0.1776, 0.0641, 0.8474], ["O", 0.9874, 0.6727, 0.6025], ["Nb", 0.112, 0.9453, 0.4588], ["Nb", 0.8214, 0.5176, 0.4498], ["O", 0.9596, 0.735, 0.5339], ["Nb", 0.0549, 0.1842, 0.8651], ["Nb", 0.1749, 0.454, 0.8508], ["O", 0.853, 0.8375, 0.9953], ["O", 0.3311, 0.8693, 0.8504], ["O", 0.9288, 0.6468, 0.9159]]}, "structure_after_r2scan": {"lattice_angstrom": [[11.115, 0.0, 0.0], [0.0, 11.115, 0.0], [0.0, 0.0, 41.02]], "sites_fractional": [["Ga", 0.993, 0.9788, 0.3352], ["Ga", 0.2739, 0.2736, 0.3429], ["Ga", 0.9736, 0.4717, 0.3307], ["Ga", 0.2609, 0.7621, 0.3339], ["Ga", 0.4809, 0.9726, 0.3368], ["Ga", 0.7778, 0.2744, 0.3415], ["Ga", 0.4865, 0.4773, 0.3338], ["Ga", 0.7683, 0.7969, 0.3452], ["P", 0.1324, 0.3713, 0.3062], ["As", 0.3732, 0.1276, 0.307], ["P", 0.1244, 0.8691, 0.3019], ["As", 0.3728, 0.6194, 0.3025], ["P", 0.6308, 0.368, 0.3055], ["As", 0.8744, 0.1266, 0.3058], ["P", 0.627, 0.8731, 0.3055], ["As", 0.8672, 0.6373, 0.3083], ["Ga", 0.0048, 0.2464, 0.2715], ["Ga", 0.2452, 0.0028, 0.2712], ["Ga", 0.001, 0.7444, 0.2706], ["Ga", 0.242, 0.4986, 0.2699], ["Ga", 0.5059, 0.2468, 0.2716], ["Ga", 0.7442, 0.0027, 0.2716], ["Ga", 0.5073, 0.7484, 0.271], ["Ga", 0.745, 0.5032, 0.2722], ["P", 0.125, 0.125, 0.2371], ["As", 0.375, 0.375, 0.2371], ["P", 0.125, 0.625, 0.2371], ["As", 0.375, 0.875, 0.2371], ["P", 0.625, 0.125, 0.2371], ["As", 0.875, 0.375, 0.2371], ["P", 0.625, 0.625, 0.2371], ["As", 0.875, 0.875, 0.2371], ["Ga", 0.0044, 0.0, 0.2032], ["Ga", 0.2456, 0.25, 0.2032], ["Ga", 0.0044, 0.5, 0.2032], ["Ga", 0.2456, 0.75, 0.2032], ["Ga", 0.5044, 0.0, 0.2032], ["Ga", 0.7456, 0.25, 0.2032], ["Ga", 0.5044, 0.5, 0.2032], ["Ga", 0.7456, 0.75, 0.2032], ["P", 0.125, 0.375, 0.1694], ["As", 0.375, 0.125, 0.1694], ["P", 0.125, 0.875, 0.1694], ["As", 0.375, 0.625, 0.1694], ["P", 0.625, 0.375, 0.1694], ["As", 0.875, 0.125, 0.1694], ["P", 0.625, 0.875, 0.1694], ["As", 0.875, 0.625, 0.1694], ["Ga", 0.0044, 0.25, 0.1355], ["Ga", 0.2456, 0.0, 0.1355], ["Ga", 0.0044, 0.75, 0.1355], ["Ga", 0.2456, 0.5, 0.1355], ["Ga", 0.5044, 0.25, 0.1355], ["Ga", 0.7456, 0.0, 0.1355], ["Ga", 0.5044, 0.75, 0.1355], ["Ga", 0.7456, 0.5, 0.1355], ["P", 0.125, 0.125, 0.1016], ["As", 0.375, 0.375, 0.1016], ["P", 0.125, 0.625, 0.1016], ["As", 0.375, 0.875, 0.1016], ["P", 0.625, 0.125, 0.1016], ["As", 0.875, 0.375, 0.1016], ["P", 0.625, 0.625, 0.1016], ["As", 0.875, 0.875, 0.1016], ["Ga", 0.0027, 0.0049, 0.068], ["Ga", 0.2477, 0.2471, 0.0675], ["Ga", 0.0063, 0.5001, 0.0698], ["Ga", 0.2497, 0.7435, 0.0686], ["Ga", 0.4961, 0.0088, 0.0674], ["Ga", 0.7473, 0.2471, 0.0659], ["Ga", 0.5045, 0.4992, 0.0653], ["Ga", 0.7423, 0.7511, 0.0672], ["P", 0.1233, 0.3794, 0.0359], ["As", 0.3836, 0.1424, 0.0316], ["P", 0.1293, 0.8737, 0.0366], ["As", 0.3755, 0.6308, 0.0304], ["P", 0.6318, 0.3754, 0.0293], ["As", 0.8775, 0.1213, 0.0311], ["P", 0.6166, 0.8801, 0.0338], ["As", 0.8845, 0.627, 0.0367], ["Ga", 0.9797, 0.2855, 0.002], ["Ga", 0.2601, 0.9893, 0.0063], ["Ga", 0.0027, 0.7639, 0.0034], ["Ga", 0.2305, 0.5085, 0.0008], ["Ga", 0.5734, 0.2442, 0.9852], ["Ga", 0.7528, 0.9785, 0.9986], ["Ga", 0.4776, 0.7909, 0.9977], ["Ga", 0.7826, 0.4914, 0.0006], ["O", 0.5932, 0.3554, 0.9503], ["O", 0.0028, 0.7706, 0.9565], ["O", 0.9338, 0.1484, 0.8439], ["Nb", 0.6145, 0.1257, 0.4046], ["O", 0.9796, 0.4992, 0.4391], ["Nb", 0.7067, 0.5481, 0.8222], ["Nb", 0.4628, 0.9404, 0.8705], ["O", 0.1144, 0.9081, 0.4039], ["O", 0.7446, 0.799, 0.7623], ["O", 0.8031, 0.8563, 0.5097], ["O", 0.3169, 0.0036, 0.4047], ["Nb", 0.3625, 0.0493, 0.9427], ["O", 0.7818, 0.5517, 0.7798], ["Nb", 0.0167, 0.6788, 0.8292], ["O", 0.0934, 0.8286, 0.568], ["O", 0.8754, 0.3816, 0.9812], ["O", 0.431, 0.2851, 0.8112], ["Nb", 0.162, 0.0865, 0.3989], ["Nb", 0.8443, 0.6861, 0.7556], ["O", 0.2471, 0.2322, 0.3868], ["O", 0.4791, 0.4972, 0.4184], ["O", 0.8699, 0.6788, 0.7088], ["O", 0.2248, 0.4719, 0.409], ["O", 0.4787, 0.7795, 0.895], ["O", 0.6769, 0.1124, 0.9733], ["Nb", 0.588, 0.6449, 0.4011], ["O", 0.0208, 0.3738, 0.864], ["O", 0.0989, 0.5882, 0.8727], ["O", 0.1403, 0.7949, 0.9046], ["O", 0.0803, 0.2343, 0.9675], ["O", 0.1295, 0.059, 0.4514], ["O", 0.1376, 0.6236, 0.9784], ["Nb", 0.3722, 0.3765, 0.4117], ["O", 0.7661, 0.694, 0.6311], ["Nb", 0.7074, 0.688, 0.5055], ["Nb", 0.8187, 0.6841, 0.5867], ["O", 0.7652, 0.6207, 0.9678], ["O", 0.3463, 0.4946, 0.8449], ["O", 0.7208, 0.5396, 0.4186], ["O", 0.2239, 0.7195, 0.3766], ["O", 0.6987, 0.2042, 0.9082], ["O", 0.7146, 0.6407, 0.5541], ["Nb", 0.9702, 0.8244, 0.5345], ["Nb", 0.0899, 0.731, 0.607], ["O", 0.7081, 0.8951, 0.9526], ["Nb", 0.7497, 0.8266, 0.8683], ["O", 0.0721, 0.0254, 0.8944], ["O", 0.5617, 0.5831, 0.3612], ["O", 0.5286, 0.0184, 0.9152], ["Nb", 0.1099, 0.6497, 0.9326], ["O", 0.4313, 0.0795, 0.8461], ["Nb", 0.6996, 0.05, 0.9276], ["O", 0.3155, 0.9669, 0.902], ["O", 0.2847, 0.627, 0.9253], ["O", 0.063, 0.4742, 0.928], ["O", 0.5099, 0.6976, 0.9617], ["O", 0.3017, 0.335, 0.452], ["O", 0.7939, 0.4335, 0.9053], ["O", 0.1867, 0.0137, 0.9637], ["O", 0.6119, 0.9118, 0.8509], ["Nb", 0.1558, 0.439, 0.4513], ["O", 0.8575, 0.8375, 0.5767], ["O", 0.6762, 0.6917, 0.8404], ["O", 0.5434, 0.527, 0.9048], ["Nb", 0.3098, 0.1532, 0.8188], ["O", 0.2724, 0.411, 0.9651], ["O", 0.3844, 0.9184, 0.9777], ["O", 0.1213, 0.8021, 0.8375], ["O", 0.8905, 0.0611, 0.477], ["O", 0.3891, 0.3818, 0.3596], ["Nb", 0.8607, 0.7615, 0.667], ["O", 0.6936, 0.7562, 0.384], ["O", 0.7726, 0.5395, 0.487], ["Nb", 0.3059, 0.8296, 0.4023], ["Nb", 0.8219, 0.7537, 0.9488], ["O", 0.9742, 0.7158, 0.7856], ["O", 0.6938, 0.0232, 0.4374], ["O", 0.4955, 0.2341, 0.415], ["O", 0.06, 0.8668, 0.4977], ["O", 0.2967, 0.0905, 0.7813], ["O", 0.1854, 0.2836, 0.8318], ["Nb", 0.9345, 0.4953, 0.89], ["Nb", 0.4529, 0.6525, 0.9216], ["O", 0.7319, 0.7412, 0.9063], ["O", 0.2377, 0.3859, 0.8926], ["O", 0.3694, 0.8683, 0.3534], ["O", 0.0601, 0.2981, 0.4727], ["O", 0.0366, 0.2349, 0.9097], ["O", 0.4562, 0.7517, 0.4116], ["Nb", 0.7925, 0.9133, 0.462], ["O", 0.8983, 0.0565, 0.947], ["O", 0.8039, 0.8997, 0.6751], ["O", 0.0026, 0.17, 0.4111], ["O", 0.5556, 0.6828, 0.5063], ["O", 0.8838, 0.3838, 0.3568], ["O", 0.9272, 0.8566, 0.4414], ["O", 0.6675, 0.4166, 0.8509], ["O", 0.2258, 0.6678, 0.6152], ["O", 0.1098, 0.0689, 0.357], ["Nb", 0.6284, 0.3648, 0.9072], ["O", 0.4474, 0.1644, 0.9631], ["O", 0.2434, 0.8091, 0.4475], ["O", 0.8946, 0.7956, 0.8485], ["O", 0.1122, 0.5406, 0.8135], ["O", 0.8859, 0.8945, 0.3581], ["O", 0.7044, 0.7692, 0.4605], ["O", 0.8183, 0.2977, 0.4497], ["Nb", 0.1858, 0.3355, 0.933], ["O", 0.8818, 0.5604, 0.8472], ["Nb", 0.4866, 0.4006, 0.8386], ["Nb", 0.0521, 0.0933, 0.939], ["Nb", 0.9573, 0.1906, 0.4538], ["O", 0.5558, 0.0237, 0.3744], ["O", 0.7211, 0.2116, 0.3804], ["Nb", 0.1843, 0.9035, 0.8727], ["O", 0.7837, 0.9699, 0.8936], ["O", 0.0136, 0.7876, 0.6468], ["O", 0.1905, 0.5514, 0.4778], ["O", 0.5511, 0.5141, 0.8067], ["O", 0.4972, 0.314, 0.8795], ["O", 0.2578, 0.1764, 0.9263], ["O", 0.1839, 0.0625, 0.8447], ["O", 0.9721, 0.6107, 0.5961], ["Nb", 0.1004, 0.8947, 0.4513], ["Nb", 0.8227, 0.4688, 0.4479], ["O", 0.9387, 0.6713, 0.5324], ["Nb", 0.0633, 0.1854, 0.8631], ["Nb", 0.1794, 0.4545, 0.8489], ["O", 0.8552, 0.8438, 0.992], ["O", 0.3332, 0.8621, 0.85], ["O", 0.9351, 0.6474, 0.914]]}, "definitions": "The barrier for holes is the channel's valence edge less the insulator's, and that for electrons is the insulator's conduction edge less the channel's. By our own rule, the glass's valence edge passes over one filled level for every 20 anions, which in oxides usually puts it 0.2 to 0.7 eV under the highest, and with nitrogen can put it further. Its conduction edge passes over up to as many empty levels that are spread over fewer than ten atoms.", "run_times": ["r²SCAN and HSE06 on the channel's crystal in our DFT code (8 atoms): 49 s on 16 vCPUs (AMD EPYC).", "melt, quench and vibrations of the glass with PET-MAD, 6 runs (98 atoms): 1,696 to 1,790 s each on 4 vCPUs (Intel Xeon).", "r²SCAN relaxation of the glass in our DFT code, 6 runs (98 atoms): 217 to 749 s each on 16 vCPUs (AMD EPYC, Intel Xeon).", "levels of the glass in our DFT code, once with HSE06 and twice with dielectric-dependent PBE0, 6 runs (98 atoms): 242 to 459 s each on 16 vCPUs (AMD EPYC).", "melt and quench of the insulator on the channel with PET-MAD, 10 runs (219 atoms): 1,063 to 2,668 s each on 16 vCPUs (AMD EPYC).", "r²SCAN relaxation of the stack in our DFT code, 10 runs (219 atoms): 267 to 671 s each on 16 vCPUs (AMD EPYC, Intel Xeon)."]}